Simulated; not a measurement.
{"formula": "Fe3W4N8", "space_group": "C2/m", "property": "magnetic ground state among collinear orders", "method": {"name": "r²SCAN", "program": "dft", "known_error": "On metals of V to Ni other than oxides and halides in our tests, it told rightly whether a magnet has a net moment or is an antiferromagnet in 82 of 96, made strong magnets' net moments 14% too large on average, and gave moments to 13 of 22 that have no magnetic order. Its competing phases and elements may have used any of our builds. Put on one zero, their energies agreed within 0.13 meV per atom in nine of ten, but about one magnetic run in fifty ended in another state."}, "notes": ["The moments are spins alone, and a site's is that within a sphere whose radius is about 0.4 of its atom's shortest bond.", "A label such as Fe1 counts that element's sites, in the structure's order.", "The values with spin–orbit coupling rest on a further run, with no atom moved and the spins started along c. All the others leave it out.", "Moments that are too large can reverse the polarisation's sign, as they do in iron.", "In our tests r²SCAN made most magnetic metals' net moments too large, a few by over half. A weak moment can be several times too large, and even a large one may not be real."], "caution": "Some of these results are doubtful; see the notes after them.", "structure": {"cell": {"a": 21.871, "b": 2.884, "c": 4.971, "beta": 101.86}, "sites": [["Fe", "2a", 0, 0, 0], ["Fe", "4i", 0.2516, 0, 0.2529], ["W", "4i", 0.1245, 0, 0.134], ["W", "4i", 0.381, 0, 0.3683], ["N", "4i", 0.0641, 0, 0.7562], ["N", "4i", 0.1833, 0, 0.8518], ["N", "4i", 0.316, 0, 0.6417], ["N", "4i", 0.4362, 0, 0.7632]], "relaxed_in": "r²SCAN", "starting_structure": "a calculated one from the Materials Project"}, "values": {"magnetic_order": "ferrimagnetic", "kind_of_order_is_decided_in_this_method": true, "net_moment_μB_per_formula_unit": 3.89, "magnetisation_T": 0.3, "site_moments_μB": {"Fe1": -3.44, "Fe2": 3.42, "N1": -0.04, "N2": 0.16, "N3": 0.18, "N4": -0.12}, "spin_polarisation_at_fermi_level_percent": -64, "with_spin_orbit": {"sizes_of_spin_moments_μB": {"Fe": 3.42, "N": {"from": 0.05, "to": 0.17}}, "net_spin_moment_μB_per_formula_unit": 3.79}, "without_it_on_the_same_k_points": {"sizes_of_spin_moments_μB": {"Fe": 3.43, "N": {"from": 0.05, "to": 0.18}}, "net_spin_moment_μB_per_formula_unit": 3.8}, "list_of_orders": [{"order": "the ground state's order (spins opposed in none of the Fe2–Fe2 pairs at 2.86 Å, none at 2.89 Å and all of the Fe1–Fe2 pairs at 5.39 Å)", "energy_meV_per_magnetic_atom": -46}, {"order": "parallel spins", "energy_meV_per_magnetic_atom": 0}, {"order": "spins opposed in all of the Fe2–Fe2 pairs at 2.86 Å, none at 2.89 Å and none of the Fe1–Fe2 pairs at 5.39 Å", "energy_meV_per_magnetic_atom": 9.3}]}, "ground_state": {"method": "r²SCAN", "program": "dft", "energy_above_hull_meV_per_atom": 34}, "notes_on_the_results": {"notes": ["By their coarse meshes of k-points, the list's energies can be several meV off.", "The polarisation is averaged over about 0.1 eV, and is negative since it favours the minority spin.", "Spins are parallel out to 4.98 Å, and opposed in all of the Fe1–Fe2 pairs at 5.39 Å and in none of the Fe1–Fe1 pairs at 5.75 Å.", "This is the lowest state found from 25 collinear starts. The list's distances and energies, per Fe, are from rougher runs with fewer k-points, on one structure close to the final one. With the two compared states relaxed and with the full k-points, this state lies 42 meV per Fe below parallel spins. The list leaves out further states, from +11.5 up."]}}